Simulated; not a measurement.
{"formula": "Sc3NiC4", "space_group": "Immm", "property": "relaxed structure and formation energy", "method": {"name": "r²SCAN", "program": "dft", "known_error": "On alloys and other crystals with few anions or none in our tests, it missed measured formation enthalpies by 0.05 eV per atom and volumes by 1.5% on average. Its competing phases and elements may have used any of our builds. Put on one zero, their energies agreed within 0.13 meV per atom in nine of ten, but about one magnetic run in fifty ended in another state."}, "notes": ["A learned potential took the relaxation's first steps, and DFT finished it. No distortion of lower symmetry was looked for, except any that an order of spins or orbitals brings, so the crystal may be unstable against one.", "The hull is built from a list of measured and predicted phases of these elements, in the same method. Most of those were relaxed by a learned potential and then loosely by DFT, which in a few left the potential's cell as it was.", "In our tests the cohesive energies of 22 transition metals missed by 0.4 eV per atom on average, and a compound carries its elements' errors in proportion.", "The states at the Fermi level are averaged over about 0.1 eV.", "A label such as Sc1 counts that element's sites, in the structure's order.", "The formation energy is relative to hcp Sc (ferromagnetic in r²SCAN, unlike the real metal; the moments lower that metal by about 40 meV per Sc atom), ferromagnetic fcc Ni and graphite.", "Our list of phases has no other structure of this formula, so none was compared."], "values": {"formation_energy_eV_per_atom": -0.543, "energy_above_hull_meV_per_atom": 0, "cohesive_energy_eV_per_atom": 6.44, "band_gap_eV": 0.0, "states_at_fermi_level_per_eV_per_atom": 0.21, "unenhanced_sommerfeld_coefficient_mJ_per_K2_per_mol_of_atoms": 0.5, "density_g_per_cm3": 4.52, "volume_Å3_per_atom": 11.1, "magnetic_order": "none", "dimensions_of_bonding": 3, "is_polar": false, "nearest_neighbours_Å": {"C–C": 1.46, "Ni–C": 2.06, "Sc–C": 2.35}, "neighbours": {"Sc1": "8 C at 2.38 Å, 4 Ni at 2.78 Å and 6 Sc (4 at 3.11 and 2 at 3.45 Å)", "Sc2": "6 C (2 at 2.35 and 4 at 2.37 Å), 2 Ni at 2.81 Å and 8 Sc (2 at 3.11, 4 at 3.15 and 2 at 3.45 Å)", "Ni": "4 C at 2.06 Å and 8 Sc (4 at 2.78 and 4 at 2.81 Å)", "C": "1 C at 1.46 Å, 1 Ni at 2.06 Å (C–C–Ni 135°) and 5 Sc (1 at 2.35, 2 at 2.37 and 2 at 2.38 Å)"}, "shortest_distances_of_other_pairs_Å": {"Ni–Ni": 3.45}, "lowest_mixture_of_other_formulas": [{"formula": "Sc4Ni2C5", "space_group": "Pmm2", "share_of_atoms": 0.688, "formation_energy_eV_per_atom": -0.539, "structure_is_by_analogy": true}, {"formula": "Sc3C4", "space_group": "P4/mnc", "share_of_atoms": 0.292, "formation_energy_eV_per_atom": -0.554, "structure_is_from": "the Materials Project"}, {"formula": "C", "share_of_atoms": 0.021}], "energy_above_that_mixture_meV_per_atom": -11}, "measured": ["Measured: Sommerfeld coefficient 0.963 mJ/(K²·mol of atoms) (specific heat).", "Measured: band gap 0 eV (a metal, no gap)."], "structure": {"cell": {"a": 3.446, "b": 4.353, "c": 11.843}, "sites": [["Sc", "2a", 0, 0, 0], ["Sc", "4j", 0.5, 0, 0.3126], ["Ni", "2c", 0.5, 0.5, 0], ["C", "8l", 0, 0.3329, 0.3759]], "relaxed_in": "r²SCAN", "before_relaxation": {"source": "a calculated one from the Materials Project", "space_group": "Immm", "cell": {"a": 3.457, "b": 4.355, "c": 11.869}, "sites": [["Sc", "2a", 0, 0, 0], ["Sc", "4j", 0.5, 0, 0.3127], ["Ni", "2c", 0.5, 0.5, 0], ["C", "8l", 0, 0.3327, 0.3759]]}}, "notes_on_the_results": {"notes": ["Through its 8 C, Sc1 shares faces with 2 Sc, edges with 8 Sc and 4 Ni, and corners with 8 Sc. Through its 6 C, Sc2 shares edges with 10 Sc and 2 Ni, and corners with 4 Sc (Sc–C–Sc 155°) and 2 Ni. Through its 4 C, Ni shares edges with 8 Sc, and corners with 4 Sc.", "The relaxed crystal is itself among the listed phases, one from the Materials Project, and the Materials Project or the COD lists a sample in its space group.", "No lower state came from starting with parallel or opposed spins."]}, "run_times": {"relaxation_and_ground_state": ["r²SCAN single point, 12 runs: from 3 s (8 atoms, 320 k-points, light settings) to 36 s (16 atoms, 240 k-points, spin-polarised, light settings) on 4 vCPUs, summing to 2.5 min.", "r²SCAN single point (16 atoms, 240 k-points, spin-polarised, light settings): 3 s on one H100 GPU.", "r²SCAN relaxation (8 atoms, 480 k-points, 6 steps): 13 s on 4 vCPUs (Intel Xeon Platinum 8488C).", "r²SCAN single point with band energies (8 atoms, 480 k-points, bands at 408 k-points): 16 s on 4 vCPUs (Intel Xeon 6975P-C).", "Together these used 12 vCPU-minutes and 3 s of an H100."]}}